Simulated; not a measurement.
{"material": "amorphous SiO₂/largely crystalline HfO₂ with an oxide layer of 75% Ca and 25% Sc", "family": "dipole layers between amorphous silica and largely crystalline hafnia", "design": {"dopant": "Ca", "codopant": "Sc", "share": 25}, "added_cations_1e14_per_cm2": {"Ca": 5.44, "Sc": 1.81}, "method": "Learned potentials made this structure. NEP89 quenched the two films, and PET-MAD relaxed them, and then, with every mass set to 25 u, melted the middle of the stack at 5000 K, held it at 3200 K for 4.5 ps, cooled it to 1400 K in 9 ps and then to 100 K, and relaxed it. r²SCAN at 500 eV (PAW, Γ point, dipole correction) then relaxed it for up to 12 steps, towards 0.12 eV/Å. Atoms tagged 0 stayed where the potentials put them, and those tagged 2 moved as one body. The undoped stacks' and crystalline oxides' values were calculated beforehand in the DFT code, with the same PAW files. A threshold shift is the vacuum step of a blank, which is the same stack with a layer of HfO₂, less this stack's.", "check_against_measurements": "This method missed its check: for six elements, differences between mean shifts were 0.32 V off, where 0.25 was allowed and predicting no change gives 0.44. That supports a large change's direction, and not its size. The other quantities are unchecked. No measured shift was compared for Ca. Measured with Sc alone, in other stacks: −0.05 V for a whole film of its oxide, with fixed charge taken out (Adachi et al., ECS Transactions 11(4), 157, 2007).", "limits": "There is no silicon channel, gate metal or fixed charge, and the layer was put at the interface by hand. The potentials have no explicit long-range electrostatics. PET-MAD's energies favour large dipoles more than r²SCAN's do, so it probably exaggerates differences between layers. The slab's free faces can set its gap. The melt's height is fixed by an assumed volume for each oxide, which the added thickness mostly repeats.", "note": "This is one small glass. Its step scatters from glass to glass by 0.6 to 1.2 V, depending on the layer, so only the mean of many is a prediction. A state's shares are as the DFT code divides it among the atoms, and another division would give other shares.", "zero_of_the_shifts": "The blank only adds HfO₂ to HfO₂, which should shift nothing, yet its vacuum step lies 0.26 ± 0.05 V from that of the stack with no layer, for an unknown cause. So the zero of these shifts is unsure by about that much, and those from the blank were mostly more negative than the measured ones.", "threshold_shift_of_all_cells_V": {"mean": -0.64, "standard_error": 0.078, "cells": 128, "mean_from_the_stack_with_no_layer": -0.376}, "r2SCAN": {"vacuum_step_hafnia_less_silica_eV": -1.129, "slab_gap_eV": 4.315, "highest_filled_state_shares": {"O": 0.95, "Si": 0.0, "Hf": 0.04, "Sc": 0.01, "Ca": 0.0}, "lowest_empty_state_shares": {"O": 0.38, "Si": 0.0, "Hf": 0.52, "Sc": 0.09, "Ca": 0.01}, "threshold_shift_V": -0.766, "largest_force_left_eV_per_angstrom": 0.091, "dopants": {"Ca": {"effective_coordination_number": 5.13, "oxygen_bond_angstrom": 2.39, "share_of_its_oxygens_on_Si": 0.72, "share_of_its_oxygens_on_Hf": 0.4}, "Sc": {"effective_coordination_number": 4.5, "oxygen_bond_angstrom": 2.039, "share_of_its_oxygens_on_Si": 0.56, "share_of_its_oxygens_on_Hf": 0.44}}, "Si_O_Si_bridges": 40, "oxygens_on_one_Si": 16, "O_O_bonds": 0}, "structure_from_the_learned_potentials": {"cell_angstrom": [10.5, 10.5, 29.0], "elements": "O O O O Si Si O Si Si Si Si O O Si O O O O Si O O O Si O O O Si Si O Si Si Si Si O O O O Si O O O Si O Si O O O O Si O O O O O O Si Si O Si O O O O O Si O O O O Si O O Hf O O O O O O O O O O O O O O Hf O Hf O Hf O O Hf O O O O O Hf Hf O Hf O O O O O Hf O Hf Hf Hf O Hf O Hf O Hf O O O O O O Hf Hf Hf O Hf O O O Hf Hf Hf O O O O Hf Hf O O Sc O Ca O O O Ca O O O Ca O Ca Ca Sc Ca", "tags": "11100110101111110100100100100100010101110111101110000011010011101010010111211112112221122211221212112121222222211222121212121112221211212112111211111111111111111", "positions_angstrom": [[5.287, 5.737, 13.308], [2.986, 6.985, 13.548], [9.578, 3.047, 13.214], [1.158, 9.436, 7.464], [10.282, 9.322, 8.27], [6.31, 2.437, 15.532], [4.034, 9.661, 14.864], [3.871, 9.848, 6.778], [9.967, 3.29, 11.634], [7.702, 5.45, 6.729], [3.598, 0.304, 9.623], [6.75, 6.49, 10.992], [0.969, 6.451, 10.73], [10.255, 6.759, 11.824], [0.322, 7.297, 13.219], [3.211, 1.58, 14.09], [6.388, 6.367, 6.53], [5.357, 0.42, 12.782], [8.786, 3.986, 9.122], [4.925, 8.612, 6.608], [10.24, 4.712, 9.066], [4.45, 1.598, 9.099], [5.206, 7.167, 7.291], [0.806, 10.139, 12.375], [5.641, 7.363, 8.856], [8.546, 9.056, 5.69], [5.469, 9.632, 11.83], [4.771, 2.083, 7.586], [7.656, 3.997, 5.995], [1.036, 5.024, 9.945], [1.164, 9.407, 5.852], [3.706, 4.853, 8.186], [9.131, 0.048, 6.093], [4.925, 4.928, 9.324], [3.899, 6.18, 7.25], [8.601, 3.49, 10.646], [9.299, 10.493, 7.722], [4.963, 4.819, 14.641], [0.153, 1.495, 15.411], [5.062, 8.355, 12.717], [9.624, 7.906, 7.809], [7.614, 7.769, 11.63], [4.158, 6.587, 11.102], [4.412, 0.577, 14.123], [4.452, 9.896, 10.639], [0.422, 7.996, 5.444], [2.186, 0.739, 10.28], [5.967, 3.554, 14.329], [5.39, 6.315, 10.067], [3.931, 3.467, 7.354], [6.352, 2.299, 7.454], [4.395, 0.877, 6.543], [0.125, 0.099, 5.386], [2.744, 9.601, 5.593], [6.973, 9.247, 11.303], [0.732, 0.297, 10.907], [9.46, 7.758, 6.174], [9.125, 7.684, 11.075], [7.792, 2.586, 6.8], [8.871, 6.288, 5.953], [5.618, 0.987, 15.196], [3.418, 4.502, 14.871], [9.642, 5.27, 12.139], [8.246, 1.367, 5.811], [10.233, 0.129, 16.234], [8.867, 2.793, 8.011], [10.26, 1.624, 11.199], [2.251, 5.004, 8.885], [7.91, 5.144, 8.335], [4.316, 6.931, 12.695], [3.472, 9.816, 8.366], [0.075, 9.743, 9.818], [1.866, 4.292, 19.474], [6.53, 8.144, 16.149], [1.447, 9.46, 23.611], [3.883, 8.291, 17.61], [7.692, 7.527, 13.228], [8.25, 2.203, 19.841], [8.454, 5.925, 20.032], [6.689, 5.962, 23.614], [9.305, 4.014, 17.23], [9.571, 0.537, 17.663], [1.761, 7.71, 21.794], [9.505, 9.465, 23.561], [9.501, 5.969, 23.568], [5.345, 9.838, 19.526], [0.72, 4.563, 15.498], [5.542, 0.712, 23.182], [4.292, 4.219, 21.601], [8.134, 5.965, 22.092], [9.309, 9.728, 15.2], [4.68, 7.828, 19.497], [4.292, 0.712, 21.596], [7.017, 4.214, 21.798], [6.756, 6.398, 17.414], [7.016, 0.713, 21.798], [4.961, 5.987, 18.482], [4.248, 5.972, 23.559], [8.791, 7.139, 17.529], [2.896, 2.539, 20.012], [5.546, 4.214, 23.186], [3.637, 0.708, 19.41], [7.016, 7.714, 21.8], [5.138, 3.821, 18.521], [1.765, 0.712, 21.794], [9.544, 0.714, 21.608], [9.503, 2.463, 23.563], [6.69, 9.464, 23.614], [1.762, 4.216, 21.788], [2.88, 9.461, 22.078], [4.248, 9.465, 23.551], [10.26, 0.882, 19.502], [1.774, 8.92, 18.069], [0.299, 0.712, 23.189], [9.543, 4.216, 21.609], [5.541, 7.713, 23.186], [2.815, 5.975, 19.991], [0.3, 4.212, 23.19], [1.346, 7.164, 16.937], [0.297, 7.711, 23.192], [5.413, 2.043, 19.398], [1.446, 5.958, 23.612], [0.132, 8.668, 19.098], [1.446, 2.466, 23.605], [7.88, 2.308, 15.445], [3.084, 4.064, 17.872], [6.886, 0.621, 19.237], [2.882, 5.963, 22.081], [8.132, 9.464, 22.09], [4.249, 2.464, 23.55], [9.009, 4.097, 19.212], [6.69, 2.463, 23.61], [2.992, 9.201, 19.895], [8.291, 9.736, 19.966], [8.134, 2.463, 22.088], [8.861, 7.824, 19.443], [2.881, 2.465, 22.076], [7.028, 4.507, 18.359], [1.569, 0.443, 18.868], [9.544, 7.71, 21.608], [0.252, 5.322, 18.775], [10.308, 5.836, 16.796], [5.159, 9.745, 16.625], [4.291, 7.712, 21.598], [0.229, 2.814, 19.464], [8.227, 7.95, 15.115], [1.137, 9.804, 16.36], [1.748, 8.879, 14.049], [5.518, 5.647, 15.918], [6.688, 7.717, 18.954], [3.811, 0.559, 17.445], [9.554, 0.728, 13.357], [0.989, 3.871, 11.158], [5.395, 2.982, 16.752], [8.696, 5.982, 15.331], [7.745, 5.138, 13.332], [6.733, 0.236, 17.382], [1.562, 5.22, 13.524], [2.658, 2.541, 16.003], [9.641, 3.22, 15.422], [3.338, 6.108, 16.741]]}, "structure_after_r2SCAN": {"cell_angstrom": [10.5, 10.5, 29.0], "elements": "O O O O Si Si O Si Si Si Si O O Si O O O O Si O O O Si O O O Si Si O Si Si Si Si O O O O Si O O O Si O Si O O O O Si O O O O O O Si Si O Si O O O O O Si O O O O Si O O Hf O O O O O O O O O O O O O O Hf O Hf O Hf O O Hf O O O O O Hf Hf O Hf O O O O O Hf O Hf Hf Hf O Hf O Hf O Hf O O O O O O Hf Hf Hf O Hf O O O Hf Hf Hf O O O O Hf Hf O O Sc O Ca O O O Ca O O O Ca O Ca Ca Sc Ca", "tags": "11100110101111110100100100100100010101110111101110000011010011101010010111211112112221122211221212112121222222211222121212121112221211212112111211111111111111111", "positions_angstrom": [[5.282, 5.49, 13.129], [3.025, 6.807, 13.476], [9.582, 2.875, 13.141], [1.158, 9.436, 7.464], [10.282, 9.322, 8.27], [6.36, 2.195, 15.38], [4.157, 9.354, 14.773], [3.871, 9.848, 6.778], [9.995, 3.166, 11.582], [7.702, 5.45, 6.729], [3.653, 0.271, 9.633], [6.798, 6.338, 10.901], [1.061, 6.329, 10.858], [10.287, 6.622, 11.884], [0.277, 7.158, 13.311], [3.242, 1.224, 13.993], [6.388, 6.367, 6.53], [5.49, 0.206, 12.75], [8.786, 3.986, 9.122], [4.925, 8.612, 6.608], [10.232, 4.734, 9.107], [4.45, 1.598, 9.099], [5.206, 7.167, 7.291], [0.783, 10.02, 12.361], [5.641, 7.363, 8.856], [8.546, 9.056, 5.69], [5.56, 9.46, 11.75], [4.771, 2.083, 7.586], [7.656, 3.997, 5.995], [1.061, 4.962, 9.966], [1.164, 9.407, 5.852], [3.706, 4.853, 8.186], [9.131, 0.048, 6.093], [4.97, 4.873, 9.256], [3.899, 6.18, 7.25], [8.612, 3.42, 10.624], [9.299, 10.493, 7.722], [4.995, 4.547, 14.456], [0.204, 1.26, 15.296], [5.124, 8.162, 12.597], [9.624, 7.906, 7.809], [7.673, 7.582, 11.575], [4.158, 6.482, 11.005], [4.495, 0.288, 14.057], [4.572, 9.836, 10.566], [0.422, 7.996, 5.444], [2.248, 0.64, 10.341], [5.976, 3.263, 14.138], [5.422, 6.248, 10.01], [3.931, 3.467, 7.354], [6.352, 2.299, 7.454], [4.395, 0.877, 6.543], [0.125, 0.099, 5.386], [2.744, 9.601, 5.593], [7.068, 9.07, 11.249], [0.77, 0.204, 10.907], [9.46, 7.758, 6.174], [9.196, 7.511, 11.051], [7.792, 2.586, 6.8], [8.871, 6.288, 5.953], [5.67, 0.734, 15.129], [3.455, 4.222, 14.699], [9.705, 5.114, 12.147], [8.246, 1.367, 5.811], [10.291, -0.11, 16.112], [8.867, 2.793, 8.011], [10.284, 1.523, 11.134], [2.251, 5.004, 8.885], [7.91, 5.144, 8.335], [4.344, 6.755, 12.605], [3.472, 9.816, 8.366], [0.093, 9.676, 9.816], [1.971, 3.98, 19.317], [6.652, 7.85, 16.023], [1.578, 9.14, 23.445], [3.964, 7.98, 17.455], [7.731, 7.269, 13.156], [8.373, 1.889, 19.7], [8.579, 5.617, 19.867], [6.82, 5.642, 23.448], [9.412, 3.724, 17.12], [9.651, 0.276, 17.552], [1.892, 7.39, 21.628], [9.635, 9.145, 23.395], [9.632, 5.649, 23.402], [5.466, 9.513, 19.259], [0.771, 4.325, 15.34], [5.673, 0.392, 23.016], [4.422, 3.899, 21.435], [8.264, 5.645, 21.926], [9.348, 9.512, 15.092], [4.798, 7.494, 19.313], [4.422, 0.392, 21.43], [7.148, 3.894, 21.632], [6.878, 6.062, 17.208], [7.147, 0.393, 21.632], [5.067, 5.686, 18.251], [4.378, 5.652, 23.393], [8.924, 6.901, 17.353], [3.045, 2.246, 19.842], [5.676, 3.894, 23.02], [3.76, 0.408, 19.24], [7.146, 7.394, 21.634], [5.212, 3.526, 18.397], [1.896, 0.392, 21.628], [9.675, 0.394, 21.442], [9.634, 2.143, 23.397], [6.821, 9.144, 23.448], [1.893, 3.896, 21.622], [3.01, 9.141, 21.912], [4.379, 9.145, 23.385], [10.392, 0.57, 19.369], [1.871, 8.644, 17.922], [0.43, 0.392, 23.023], [9.674, 3.896, 21.443], [5.672, 7.393, 23.02], [2.965, 5.65, 19.828], [0.43, 3.893, 23.024], [1.428, 6.895, 16.802], [0.428, 7.391, 23.026], [5.541, 1.721, 19.212], [1.577, 5.638, 23.446], [0.227, 8.428, 18.962], [1.577, 2.146, 23.439], [7.928, 2.066, 15.258], [3.158, 3.772, 17.706], [7.021, 0.316, 19.051], [3.013, 5.644, 21.915], [8.262, 9.144, 21.924], [4.38, 2.144, 23.384], [9.103, 3.78, 19.087], [6.821, 2.143, 23.444], [3.11, 8.893, 19.734], [8.382, 9.415, 19.809], [8.265, 2.143, 21.922], [8.962, 7.521, 19.283], [3.012, 2.145, 21.91], [7.122, 4.192, 18.238], [1.695, 0.166, 18.711], [9.675, 7.39, 21.442], [0.369, 5.033, 18.633], [10.404, 5.556, 16.69], [5.288, 9.437, 16.525], [4.422, 7.392, 21.432], [0.353, 2.508, 19.329], [8.37, 7.671, 15.017], [1.191, 9.554, 16.233], [1.807, 8.734, 13.986], [5.601, 5.371, 15.704], [6.811, 7.358, 18.794], [3.905, 0.262, 17.286], [9.476, 0.546, 13.285], [1.023, 3.739, 11.101], [5.478, 2.758, 16.608], [8.655, 5.636, 15.274], [7.744, 4.885, 13.232], [6.875, -0.033, 17.2], [1.629, 5.021, 13.41], [2.68, 2.262, 15.856], [9.688, 2.994, 15.29], [3.42, 5.826, 16.572]]}, "run_times": ["melt and quench of 2 cells with the learned potential PET-MAD, 64 runs (161 atoms): 2,062 to 7,058 s each on 4 vCPUs (AMD EPYC, Intel Xeon).", "r²SCAN relaxation, 128 runs (161 atoms): 92 to 856 s each on 16 vCPUs (AMD EPYC, Intel Xeon).", "HSE06 single point, 4 runs (161 atoms): 427 to 442 s each on 16 vCPUs (AMD EPYC)."]}